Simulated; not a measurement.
{"formula": "CsTa3O6(SeO3)2", "space_group": "P-3m1", "property": "doping limits", "method": {"name": "r²SCAN supercells of the charged native defects, at one k-point, corrected for their size, and set against HSE06's band edges", "program": "VASP 6.6.1, with our DFT code for the band edges and the permittivity, and pydefect 0.10.1 for the correction", "known_error": "Where two crystals' limits differed by 0.75 eV or more, the one with the lower value had reached the higher measured carrier density in 26 of 26 p-type pairs, mostly against three oxides, and 36 of 47 n-type ones, and in wide gaps the limits can be too hopeful by 0.7 eV or more."}, "notes": ["The limits are from vacancies of Cs, Ta, Se and O; the vacancy of a whole SeO₃ ion; interstitial Cs, Ta, Se and O; the antisites O on Cs, O on Ta, O on Se, Cs on O, Ta on O, Ta on Cs, Ta on Se, Se on O, Se on Ta and Cs on Se. Net charges are in brackets, with any spin. With its electrons paired, each is taken at its usual charges, or, if it has none, at growing charges of both signs, up to one that is too great for it, and beyond 4 only as far as its ions' full charges lead. Unpaired electrons are tried where one of those states has a level for them. A listed state needn't be the defect's stable one anywhere in the gap, and at a high charge may include carriers that the host traps beside it. No molecular ion was calculated as an interstitial. The supercell has 54 atoms, and its images lie 9.6 Å apart. There, at one mean-value k-point, away from Γ, VASP relaxed 131 defect structures with PBEsol, and then, with r²SCAN, each defect's best at each charge that it held. A relaxation stops, often at its first step in the second functional, once it is predicted to gain under 4 meV more in the first or 8 meV in the second, and that gain is counted. One that runs out of steps may have up to 50 meV left. The size correction (after Kumagai and Oba) uses a static permittivity of 8 to 61 by axis.", "A limit is the Fermi level at which the first of these native defects costs nothing, and says nothing of whether a dopant dissolves or is shallow.", "The remaining notes are on the crystal's structure and ground state.", "In a wide-gap oxide of Ti, V, Nb, Ta, Mo or W, the gap in r²SCAN is typically 0 to 15% below the measured edge of absorption, by our tests."], "structure": {"cell": {"a": 5.549, "c": 10.662}, "sites": [["Cs", "1a", 0, 0, 0], ["Ta", "1b", 0, 0, 0.5], ["Ta", "2d", "1/3", "2/3", 0.3016], ["Se", "2d", "1/3", "2/3", 0.7501], ["O", "6i", 0.1658, 0.8342, 0.3918], ["O", "6i", 0.4925, 0.5075, 0.8233]], "relaxed_in": "r²SCAN", "starting_structure": "a measured one from the Crystallography Open Database"}, "values": {"host_band_gap_eV": 4.14, "p_type_limit_above_valence_band_eV": null, "n_type_limit_below_conduction_band_eV": null, "growth_for_these_limits": "the best for each doping"}, "ground_state": {"method": "r²SCAN", "program": "our DFT code", "energy_above_hull_meV_per_atom": 0, "magnetic_order": "none"}, "notes_on_the_results": {"notes": ["Aligned by the mean electrostatic potential, HSE06's valence-band top lies 0.71 eV below r²SCAN's, and its conduction-band bottom 0.29 eV above r²SCAN's, whose gap is 3.14 eV with the supercell's settings. These values leave out spin–orbit coupling, which narrows the ground state's gap by 0.08 eV. HSE06 can make a gap this wide too narrow, and both limits too hopeful. In our tests the limits were up to 0.7 eV too hopeful in main-group oxides and nitrides, and the gaps fell shortest in salts, while those of titanates and a tantalate were about right. The chemical potentials are bounded by the crystal's competing phases, calculated in our DFT code with r²SCAN at 0 K, and by O₂ at 1000 K and 1 bar, with free energies from CODATA and the NIST-JANAF tables. Any lower form of its own formula is ignored.", "p-type limit: not settled, since the whole cell rearranged around one form of Ta on O (7+), which might pin first. The structures that did settle put it at 2.03 eV or more, counted from the valence-band top into the gap. With the Fermi level at that value, Se on O (6+) costs nothing. This is with chemical potentials, counted from the elements at 0 K, of −3.28 eV for Cs, −8.09 eV for Ta, −0.51 eV for Se and −1.10 eV for O, in equilibrium with O₂ gas at 1000 K and 1 bar, solid CsTa₅O₁₃ (structure by analogy) and solid Cs₄Ta₁₁O₃₀ (structure by analogy). The limit depends on how stable solid CsTa₅O₁₃ and solid Cs₄Ta₁₁O₃₀ really are, for which only a predicted structure was used.", "In that growth, with the Fermi level at the valence-band top, the formation energies, in the order in which the donors would pin it, are −12.19 eV for Se on O (6+), −7.71 eV for interstitial Se (4+), −8.59 eV for Se on O (5+, spin 1/2), −3.18 eV for the O vacancy (2+), −7.59 eV for interstitial Ta (5+), −5.96 eV for Se on O (4+), −9.74 eV for Ta on O (7+), −4.03 eV for Cs on O (3+), −7.83 eV for Ta on O (6+, spin 1/2), −2.19 eV for the SeO₃ vacancy (2+), −4.27 eV for Ta on Cs (4+), −4.16 eV for interstitial Ta (4+, spin 1/2), −2.95 eV for Se on O (3+, spin 1/2), −4.31 eV for Ta on O (5+), −0.50 eV for Ta on Se (+), −0.97 eV for Cs on O (2+, spin 1/2), −0.90 eV for Ta on Cs (3+, spin 1/2), −0.54 eV for Se on O (2+), 0.32 eV for O on Ta (4+, spin 1/2), 0.39 eV for interstitial Cs (+), 0.64 eV for Se on Ta (+), 2.72 eV for O on Ta (3+), 1.73 eV for Cs on O (+), 3.82 eV for O on Ta (2+, spin 1/2), 6.38 eV for Ta on O (2+, spin 1/2), 5.94 eV for O on Ta (+), 6.86 eV for O on Se (+, spin 1/2) and 10.09 eV for Ta on O (+). For O on Cs (+), a lower form of Ta on O (+), Ta on O (3+), a lower form of Ta on O (5+) and Ta on O (4+) there is only a rough estimate from PBEsol, by which each would pin the Fermi level later. Se on O (6+) has 4 O at 1.81 to 1.89 Å, where O had 2 Ta at 1.88 to 1.97 Å (of which 2 Ta are now 3.04 to 4.34 Å away), and lies 2.8 Å off the site.", "n-type limit: not settled, since the whole cell rearranged around O on Ta (7−) and O on Se (6−), which might pin first. The structures that did settle put it at 1.23 eV or more, counted from the conduction-band bottom into the gap. With the Fermi level at that value, the Se vacancy (4−) costs nothing. This is with chemical potentials, counted from the elements at 0 K, of −3.15 eV for Cs, −7.45 eV for Ta, 0.00 eV for Se and −1.36 eV for O, in equilibrium with elemental Se, solid Cs₃Ta₅O₁₄ from the Materials Project and solid CsTa₅O₁₃ (structure by analogy).", "In that growth, with the Fermi level at the conduction-band bottom, the formation energies, in the order in which the acceptors would pin it, are −4.91 eV for the Se vacancy (4−), −5.47 eV for the Ta vacancy (5−), −3.13 eV for O on Se (4−), −1.76 eV for Cs on Se (3−), −2.26 eV for the Ta vacancy (4−, spin 1/2), −1.34 eV for the Se vacancy (3−, spin 1/2), −0.74 eV for interstitial O (2−), −1.10 eV for O on Cs (3−), −0.31 eV for Se on Ta (−), −0.82 eV for O on Se (3−, spin 1/2), −0.22 eV for the Cs vacancy (−), 0.37 eV for O on Ta (5−), 0.49 eV for O on Cs (2−, spin 1/2), 1.91 eV for O on Ta (3−), 1.84 eV for Cs on Se (2−, spin 1/2), 2.12 eV for O on Se (2−), 1.13 eV for interstitial O (−, spin 1/2), 4.18 eV for O on Ta (2−, spin 1/2), 2.68 eV for O on Cs (−), 4.09 eV for O on Se (−, spin 1/2), 7.24 eV for O on Ta (−) and 12.60 eV for Ta on O (−). For a lower form of O on Ta (5−), O on Ta (4−), Cs on O (−), Cs on O (3−), a lower form of Ta on O (−) and Ta on O (3−) there is only a rough estimate from PBEsol, by which each would pin the Fermi level later. Around the Se vacancy (4−), its 3 nearest O (at first 1.72 Å away) move about 0.4 Å outwards.", "Interstitial Se (6+), interstitial Se (5+), O on Cs (3+), O on Cs (2+) and O on Se (2+) are left out, since each doesn't hold that charge here, and takes electrons from the valence band or from distant atoms. Se on O (2−) and Se on O (−) are left out, since each doesn't hold that charge here, and gives electrons to the conduction band or to distant atoms. Whether a defect holds a charge was tested only in PBEsol or r²SCAN, so a state that is left out might be held with the Fermi level between r²SCAN's band edge and HSE06's. One of the runs for O on Cs (3−) gave no usable energy, so a cheaper form may have been missed. A hole or an electron in a wide orbital that is made of a band's own states is taken to move with that band's edge from r²SCAN to HSE06. The formation energies above include that change, which is 0.71 eV for O on Se (+, spin 1/2)."]}, "run_times": {"this_property": ["Our DFT code, r²SCAN single point (18 atoms, 48 k-points): 10 s on 4 vCPUs (Intel Xeon).", "Our DFT code, HSE06 single point with band energies (18 atoms, 36 k-points, bands at 1 k-point): 47 s on 16 vCPUs (AMD EPYC).", "Our DFT code, r²SCAN single point with band energies (18 atoms, 81 k-points, bands at 4 k-points): 12 s on 4 vCPUs (Intel Xeon).", "Our DFT code, r²SCAN DFPT Γ-point phonons, permittivity and Born charges with their ground state (18 atoms, 48 k-points, further k-points of its own for the field's response): 40 s on 16 vCPUs (AMD EPYC).", "pydefect, finite-size charge corrections, 181 runs: 2 to 4 s each on 4 vCPUs, summing to 7.4 min.", "Its runs, timed or not, include those on the perfect crystal, and any on an element, but not those behind its hull of competing phases."]}}